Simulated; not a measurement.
{"formula": "TaI2Cl2", "space_group": "Immm", "property": "point defect", "of": {"defect": "I vacancy", "site": ["I", "4j", 0.5, 0, 0.1936]}, "method": {"name": "r²SCAN+rVV10 supercell at one k-point, searched from several starting structures in PBEsol, corrected for its size, and set against HSE06's band edges", "program": "VASP 6.6.1, with our DFT code for the band edges and the permittivity, and pydefect 0.10.1 for the correction", "known_error": "Seven anion vacancies' levels were 0.6 eV from measured ones on average; formation energies were 0.5 eV off for Schottky and Frenkel pairs, nearly all in halides, and a like calculation of neutral oxygen vacancies was 0.8 eV off."}, "notes": ["Charges from +3 to −1 were calculated, in a supercell of 50 atoms whose images lie 11.1 Å apart. There, at one mean-value k-point, away from Γ, VASP relaxed 16 defect structures with PBEsol, and then, with r²SCAN+rVV10, the best at each charge that the defect held. A relaxation stops, often at its first step in the second functional, once it is predicted to gain under 4 meV more in the first or 8 meV in the second, and that gain is counted. One that runs out of steps may have up to 50 meV left. The size correction (after Kumagai and Oba) uses a static permittivity of 5.5 to 11.0 by axis. Of two sites it is on the one that is lowest at a charge of +1, by 0.96 eV in PBEsol. Its other charges were started only there, and on another site its levels may differ.", "The remaining notes are on the crystal's structure and ground state.", "The gap of a halide in r²SCAN+rVV10 is typically 25 to 35% too narrow, by our tests."], "caution": "Some of these results are doubtful; see the notes after them.", "values": {"host_band_gap_eV": 2.0, "stable_charges": [1, 0], "further_charges_may_be_stable": true, "transition_levels": [{"charges": "+1/0", "above_valence_band_eV": 1.52, "below_conduction_band_eV": 0.48}], "formation_energy_with_fermi_level_at_valence_band_top_eV": {"+1": 0.29, "0": 1.81}, "formation_energy_with_fermi_level_in_mid_gap_eV": 1.29, "growth_for_these_energies": {"chemical_potentials_from_elements_at_0_K_eV": {"I": -0.46}, "in_equilibrium_with": ["solid Ta₃ICl₆ (structure by analogy)"]}, "unpaired_electrons": {"+1": 0, "0": 1}, "capture_of_a_carrier": {"charge_before": 0, "captures": "hole", "zero_phonon_line_eV": 1.52, "relaxation_energy_eV": 0.18, "mean_phonon_energy_meV": 26, "huang_rhys_factor": 6.8, "classical_barrier_to_nonradiative_capture_eV": 2.53, "emission_peak_if_radiative_eV": 1.34, "emission_width_at_300_K_eV": 0.23}}, "structure": {"cell": {"a": 7.503, "b": 8.182, "c": 9.816}, "sites": [["Ta", "4e", 0.208, 0, 0], ["I", "4i", 0, 0, 0.231], ["I", "4j", 0.5, 0, 0.1936], ["Cl", "8n", 0.23, 0.2826, 0]], "relaxed_in": "r²SCAN+rVV10", "starting_structure": "a calculated one from the Materials Project"}, "ground_state": {"method": "r²SCAN+rVV10", "program": "our DFT code", "energy_above_hull_meV_per_atom": 0, "magnetic_order": "none"}, "notes_on_the_results": {"notes": ["Aligned by the mean electrostatic potential, HSE06's valence-band top lies 0.38 eV below r²SCAN+rVV10's, and its conduction-band bottom 0.27 eV above r²SCAN+rVV10's, whose gap is 1.35 eV with the supercell's settings. These values leave out spin–orbit coupling, which narrows the ground state's gap by 0.06 eV. Unless it is said below, a deep level stays put while those edges move, so its depth changes by that edge's shift.", "It isn't clear whether one of its orbitals shifts with a band edge from r²SCAN to HSE06, which leaves its level (+2/+1) unsettled.", "At a charge of +1, its 2 nearest Ta (at first 2.90 Å away) move about 0.2 Å outwards. At a charge of 0, with one unpaired electron and 87% of the atoms' spin on four Ta, its 2 nearest Ta (at first 2.90 Å away) move about 0.2 Å outwards. At a charge of +2, with one unpaired electron and 85% of the atoms' spin on two Ta, its 2 nearest Ta (at first 2.90 Å away) move about 0.15 Å outwards.", "At a charge of +3 it or the atoms near it can rearrange, but the best such structure that was found misses being stable by 0.21 eV where it comes nearest: its 2 nearest Ta (at first 2.90 Å away) move about 0.2 Å outwards.", "By these energies the crystal can't form from Cl₂ and I₂ at 1000 K and 1 bar (−1.20 eV for Cl and −1.06 eV for I), so the growth that needs the least of those gases is taken, whether or not it is the best.", "At a charge of 0 the defect can capture a hole from the valence-band top, which frees 1.52 eV. The atoms then move, by 2.0 amu^½ Å in mass-weighted distance, and give 0.18 eV to phonons, so the emission peaks at 1.34 eV. Of that relaxation, 0.06 eV is the correction for the cell's size, mostly for the ions' polarisation beyond it. The motion and its forces are only those within the cell. By the forces that set off that motion, the phonons' mean energy is 26 meV, and so the Huang–Rhys factor is 6.8. That makes the band 0.16 eV wide at half its height in the cold, and 0.23 eV at 300 K. The two states' parabolas cross 2.5 eV up, which is the classical barrier to capture without light. Any error in HSE06's gap passes into these energies. Stiff modes rule the phonons' mean energy, so the Huang–Rhys factor is a lower bound. The hole is taken from its band's edge, though by this method it first traps itself in this crystal, by 0.31 eV, which would lower the zero-phonon line by as much. In our tests in GaN, this method's emission peaks were 0.15 to 0.9 eV too low.", "The energy at a charge of +2 turns on whether one of its orbitals shifts with a band edge from r²SCAN to HSE06, so neither that nor its levels are settled. Whether a charge more positive than +1 is stable isn't known, since that turns on an energy that this method can't give.", "These numbers aren't settled, and are only for information. With the Fermi level at the valence-band top, the formation energy came out at 0.33 eV at a charge of +3 and 0.12 eV at +2. Counted from the valence-band top, the runs put the level (+2/+1) at 0.17 eV."]}, "run_times": {"this_property": ["Our DFT code, r²SCAN single point, 2 runs (10 atoms): 8 s (3×3×3 k-mesh) and 13 s (5×5×5 k-mesh) on 4 vCPUs (AMD EPYC).", "Our DFT code, r²SCAN single point with band energies, 2 runs (10 atoms, 3×3×3 k-mesh): 11 s (bands at 24 k-points) and 18 s (bands at 55 k-points) on 4 vCPUs (AMD EPYC).", "Our DFT code, HSE06 single point with band energies (10 atoms, 4×4×4 k-mesh, bands at 2 k-points): 2.2 min on 16 vCPUs (Intel Xeon).", "Our DFT code, r²SCAN single point with band energies (10 atoms, 4×4×4 k-mesh, bands at 4 k-points): 17 s on 4 vCPUs (Intel Xeon).", "Our DFT code, r²SCAN DFPT Γ-point phonons, permittivity and Born charges with their ground state (10 atoms, 96 k-points, further k-points of its own for the field's response): 70 s on 16 vCPUs (Intel Xeon).", "pydefect, finite-size charge corrections, 19 runs: 2 to 3 s each on 4 vCPUs (AMD EPYC), summing to 46 s.", "Its runs, timed or not, include those on the perfect crystal, and any on an element, but not those behind its hull of competing phases."]}}